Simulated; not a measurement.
{"formula": "HfAuAl2", "space_group": "P4/mmm", "property": "Mössbauer parameters", "of": {"nucleus": "197Au"}, "method": {"name": "r²SCAN", "program": "dft", "known_error": "Those of linear gold(I) were 11 to 38% too small, and those of square-planar gold(III) up to 1.9 mm/s off, most of all where the measured one is near zero."}, "notes": ["Spin–orbit coupling is left out, which can move the gradients at and beside Hf and Au. In our tests it moved some heavy elements' by next to nothing, and Bi's in Bi₂Se₃ by over half.", "The line was fitted to shifts from −1.47 to +2.45 mm/s, so one outside that range may be further off."], "structure": {"cell": {"a": 4.145, "c": 3.968}, "sites": [["Hf", "1a", 0, 0, 0], ["Au", "1c", 0.5, 0.5, 0], ["Al", "2e", 0, 0.5, 0.5]], "relaxed_in": "r²SCAN", "starting_structure": "a calculated one from the Alexandria database"}, "values": {"sites": {"Au": {"isomer_shift_mm_per_s": null, "quadrupole_splitting_mm_per_s": 2.16, "Vzz_1e21_V_per_m2": 20.4, "asymmetry": 0, "Vzz_axis": "along c"}}}, "ground_state": {"method": "r²SCAN", "program": "dft", "energy_above_hull_meV_per_atom": 48, "magnetic_order": "none"}, "notes_on_the_results": {"notes": ["The parameters are for atoms at rest. Velocities are for the γ ray of 77.3 keV. The splitting has the sign of eQVzz, for the ground level's tabulated quadrupole moment Q of +547 mb (Stone, IAEA, INDC(NDS)-0833, 2021).", "At Au the isomer shift comes out as +4.03 mm/s.", "By Löwdin's projections in the DFT code, Au's d orbitals hold 9.50 electrons, and dxy + dx²−y² − (dxz + dyz)/2 − dz² is −0.06, with z along the axis of Vzz. These counts move charge from anions to cations, so they compare only between sites with like neighbours, and to about 0.03 electron. A positive imbalance makes Vzz more positive, but uneven p orbitals, which aren't counted, often outweigh it.", "The isomer shift is against a source in Pt, from the density at the nucleus by a straight line that is fitted to the measured shifts of 12 sites. It misses those by nearly a fifth of their range, so the shift isn't given as a value."]}, "run_times": {"this_property": ["r²SCAN single point with electric field gradients (4 atoms, 14,440 k-points): 90 s on 4 vCPUs (Intel Xeon).", "r²SCAN single point with electric field gradients on a coarser k-mesh as a check (4 atoms, 5,488 k-points): 30 s on 4 vCPUs (Intel Xeon).", "r²SCAN single point (4 atoms, 3,168 k-points): 20 s on 4 vCPUs (AMD EPYC).", "Together these used 9.3 vCPU-minutes."]}}